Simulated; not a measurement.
{"formula": "Sr4SbPO", "space_group": "I4mm", "property": "phonon spectrum", "method": {"name": "harmonic phonons by finite displacements in r²SCAN+rVV10", "program": "The DFT code for the forces and phonopy 4.13 for the interpolation, with our own scripts for the force constants and sums", "known_error": "In our tests of r²SCAN on insulators without moments, the highest optical frequency at Γ, without any longitudinal shift, was typically 1.3% from the measured one (91 crystals) and the entropy at 298 K 1.2% (62), with nine in ten within about 6 and 4%, but one soft polar mode was 30% too low."}, "notes": ["The force constants are from frozen waves at 4 distinct wavevectors, on a superlattice that is at least 9 Å across.", "The LO–TO splitting is from Born charges and ε∞ found by perturbation theory with r²SCAN.", "The optical frequencies at Γ are without the shift of the longitudinal modes.", "On a superlattice under 10 Å across the displacements may be off by 5% or more, since it has few of the long waves on which they rest.", "The sums over the modes are given whether or not the crystal survives to each temperature, and leave out anharmonicity and thermal expansion.", "An instability between the calculated wavevectors could be missed, as could a weak one to a uniform strain.", "The Debye temperature is that of a Debye spectrum with the same mean frequency, and can lie far from the usual one, which rests on the sound waves.", "The dispersion's lines are in the reciprocal axes of the conventional cell, and run from Γ up to the wave that doubles the primitive cell. A point with * is interpolated, which is least sure for the lowest branches, and can make a real mode imaginary. At ζ = 0 the longitudinal modes have their shift for that direction. On a superlattice under 10 Å across, a low mode with * can be off by half or more, as one was in our test of HfVGe.", "Wavevectors q are in the reciprocal axes of the conventional cell.", "The values leave out spin–orbit coupling.", "The remaining notes are on the crystal's structure and ground state.", "The gap in r²SCAN+rVV10 is typically 20 to 30% too narrow, by our tests.", "With spin–orbit coupling a gap in r²SCAN+rVV10 is usually too narrow, so it needn't be nearer the real one than the gap without."], "structure": {"cell": {"a": 4.847, "c": 16.954}, "sites": [["Sr", "2a", 0, 0, 0], ["Sr", "2a", 0, 0, 0.3536], ["Sr", "4b", 0, 0.5, 0.1599], ["Sb", "2a", 0, 0, 0.8045], ["P", "2a", 0, 0, 0.5336], ["O", "2a", 0, 0, 0.1452]], "relaxed_in": "r²SCAN+rVV10", "starting_structure": "a calculated one from the Open Quantum Materials Database"}, "values": {"has_imaginary_modes": false, "highest_frequency_cm-1": 434, "optical_frequencies_at_gamma_cm-1": [65, 65, 80, 80, 85, 103, 103, 104, 129, 138, 138, 166, 166, 172, 227, 290, 342, 342], "highest_longitudinal_frequency_at_gamma_cm-1": 379, "frequencies_at_zone_boundary_cm-1": {"q = (1/2, 1/2, 0)": [31, 40, 52, 83, 83, 86, 94, 100, 104, 117, 122, 132, 143, 172, 173, 174, 212, 243, 272, 425, 425], "q = (0, 0, 1)": [40, 40, 52, 52, 77, 80, 80, 85, 88, 102, 102, 127, 138, 138, 166, 166, 182, 243, 333, 342, 342], "q = (1/2, 0, 1/2)": [49, 58, 67, 77, 82, 83, 99, 103, 114, 114, 134, 143, 145, 146, 154, 171, 215, 220, 276, 348, 434]}, "dispersion_cm-1": {"(ζ, 0, 0)": {"ζ = 0": [0, 0, 0, 65, 76, 80, 80, 85, 103, 104, 106, 129, 138, 166, 166, 172, 193, 227, 290, 342, 379], "ζ = 1/4*": [42, 45, 58, 68, 73, 84, 90, 100, 102, 108, 117, 129, 142, 157, 165, 183, 200, 220, 282, 345, 407], "ζ = 1/2*": [49, 58, 68, 76, 82, 84, 99, 102, 113, 114, 134, 143, 145, 147, 155, 171, 214, 220, 276, 348, 434], "ζ = 3/4*": [41, 56, 57, 60, 87, 88, 91, 95, 99, 105, 113, 130, 142, 158, 160, 172, 197, 227, 296, 345, 398], "ζ = 1": [40, 40, 52, 52, 77, 80, 80, 85, 88, 102, 102, 127, 138, 138, 166, 166, 182, 243, 333, 342, 342]}, "(ζ, ζ, 0)": {"ζ = 0": [0, 0, 0, 65, 76, 80, 80, 85, 103, 104, 106, 129, 138, 166, 166, 172, 193, 227, 290, 342, 379], "ζ = 1/8*": [30, 32, 53, 63, 71, 81, 89, 92, 104, 108, 109, 128, 140, 165, 165, 182, 190, 223, 285, 353, 388], "ζ = 1/4*": [44, 49, 64, 68, 81, 86, 90, 94, 107, 116, 127, 136, 140, 158, 166, 184, 206, 218, 277, 382, 406], "ζ = 3/8*": [39, 40, 62, 81, 83, 85, 95, 97, 102, 121, 123, 135, 147, 160, 171, 179, 213, 233, 273, 412, 420], "ζ = 1/2": [31, 40, 52, 83, 83, 86, 94, 100, 104, 117, 122, 132, 143, 172, 173, 174, 212, 243, 272, 425, 425]}, "(0, 0, ζ)": {"ζ = 0": [0, 0, 0, 65, 65, 80, 80, 85, 103, 103, 107, 138, 138, 143, 166, 166, 172, 252, 333, 342, 342], "ζ = 1/4*": [13, 13, 22, 64, 64, 80, 80, 85, 103, 103, 107, 138, 138, 139, 166, 166, 175, 251, 333, 342, 342], "ζ = 1/2*": [25, 25, 44, 60, 60, 80, 80, 85, 102, 102, 106, 132, 138, 138, 166, 166, 178, 248, 333, 342, 342], "ζ = 3/4*": [35, 35, 56, 56, 64, 80, 80, 85, 98, 102, 102, 128, 138, 138, 166, 166, 181, 245, 333, 342, 342], "ζ = 1": [40, 40, 52, 52, 77, 80, 80, 85, 88, 102, 102, 127, 138, 138, 166, 166, 182, 243, 333, 342, 342]}}, "density_of_states": {"bin_width_cm-1": 25, "percent_of_modes": [0, 8, 10, 19, 14, 12, 10, 5, 7, 2, 1, 3, 0, 1, 2, 2, 3, 1]}, "mean_frequency_cm-1": 152, "mean_frequency_by_element_cm-1": {"Sr": 113, "Sb": 96, "P": 179, "O": 338}, "debye_temperature_of_the_mean_frequency_K": 291, "widest_gap_cm-1": 20, "branch_groups": [{"branches": 18, "range_cm-1": [0, 252], "kinetic_energy_percent": {"Sr": 66, "Sb": 17, "P": 16}}, {"branches": 1, "range_cm-1": [272, 333], "kinetic_energy_percent": {"O": 86}}, {"branches": 2, "range_cm-1": [342, 434], "kinetic_energy_percent": {"O": 94}}], "zero_point_energy_meV_per_atom": 28.2, "vibrational_free_energy_meV_per_atom": {"50 K": 27, "100 K": 22, "200 K": -2, "298 K": -36, "600 K": -184, "1000 K": -441}, "vibrational_entropy_J_per_K_mol_atoms": {"50 K": 5.7, "100 K": 15.2, "200 K": 29.0, "298 K": 38.1, "600 K": 55.0, "1000 K": 67.6}, "isochoric_heat_capacity_J_per_K_mol_atoms": {"50 K": 9.9, "100 K": 17.3, "200 K": 22.1, "298 K": 23.5, "600 K": 24.6, "1000 K": 24.8}, "isochoric_specific_heat_at_298_K_J_per_g_K": 0.317, "mean_on_site_force_constant_N_per_m": {"Sr": 81, "Sb": 72, "P": 62, "O": 114}, "rms_displacement_along_one_axis_at_298_K_Å": {"Sr": 0.118, "Sb": 0.095, "P": 0.106, "O": 0.096}, "rms_displacement_along_one_axis_at_0_K_Å": {"Sr": 0.047, "Sb": 0.04, "P": 0.058, "O": 0.06}, "rms_displacement_by_axis_at_298_K_Å": {"Sr": {"c": 0.115, "perpendicular to c": 0.119}, "Sb": {"c": 0.085, "perpendicular to c": 0.1}, "P": {"c": 0.093, "perpendicular to c": 0.112}, "O": {"c": 0.117, "perpendicular to c": 0.083}}}, "ground_state": {"method": "r²SCAN+rVV10", "program": "dft", "energy_above_hull_meV_per_atom": 2, "magnetic_order": "none"}, "notes_on_the_results": {"notes": ["The zone's boundary is listed only where a wave doubles the cell. The softest mode there has 98% of its kinetic energy on Sr. Sr moves furthest."]}, "run_times": {"this_property": ["r²SCAN+rVV10 single point (7 atoms, 200 k-points): 16 s on 4 vCPUs (AMD EPYC).", "r²SCAN+rVV10 single point, 39 runs: from 10 s (7 atoms, 200 k-points) to 22 s (14 atoms, 100 k-points) on 16 vCPUs, summing to 10 min.", "r²SCAN DFPT permittivity and Born charges with their ground state (7 atoms, 72 k-points, 576-point k-mesh for the density and further k-points of its own for the field's response): 2.8 min on 4 vCPUs (AMD EPYC).", "phonopy, phonon spectrum and thermal properties from given force constants (7 atoms): 2 s on 4 vCPUs (AMD EPYC).", "phonopy, phonon density of states from given force constants (7 atoms): 1 s on 4 vCPUs (AMD EPYC).", "phonopy, phonon dispersion from given force constants (7 atoms): 1 s on 4 vCPUs (AMD EPYC).", "Together these used 2.9 vCPU-hours."]}}